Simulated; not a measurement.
{"material": "Pnnm Zr₂Se(100) on Fm-3m La(110)", "family": "joints between two conductors", "design": {"substrate": "La Fm-3m", "film": "Zr2Se", "fit": 1}, "method": "One abrupt interface between two stoichiometric slabs in vacuum, at 0 K, with the film strained to the substrate. Indices are on the axes of each space group's standard setting. Each crystal was relaxed beforehand in r²SCAN+rVV10 in VASP. The learned potential PET-MAD ranked its faces and endings, and with D3 chose the arrangement, and but for magnetic metals and some other magnets set the film's thinning and inner displacements and each slab's far face, which DFT holds as they are. r²SCAN+rVV10 in our DFT code (PAW, 480 eV, dipole correction) relaxed up to 6 Å on each side of the interface, and the same atoms of each slab alone, for up to three pairs of endings. The values are those of the pair with the highest work of separation less the cost of its two cuts, which is the potential's less what the bare slabs gain in DFT.", "check_against_measurements": {"summary": "The works were compared with published values for 30 pairs. The 6 pairs of solid elements, whose values rest on estimated surface energies, were 0.27 J/m² off (root mean square), but the 24 of a metal on a carbide, nitride or boride, mostly measured as liquid drops and then raised by 28% (the median by which the solid metals' calculated surface energies exceed their liquids' measured surface tensions), were 1.3 J/m² too high on average, and their differences hardly beat predicting none (1.15 against 1.26 J/m²). The work functions of 41 faces, nearly all of elements, were 0.31 eV off, and 0.11 eV too low on average. Works between other compounds, and the distance, are unchecked. About a fifth of the library was added after this comparison: most of its magnets, ordered alloys and semimetals, every crystal of over 24 atoms, and those with Pr, Nd or a noble gas.", "properties": {"work of separation": {"bar": "missed, with an error in a change of 1.18 J/m², against a bar of 0.45 and 1.44 for predicting no change", "least_change_taken_as_resolved": "1.45 J/m²"}, "contact potential": {"bar": "missed, with an error in a change of 0.41 eV, against a bar of 0.30 and 0.82 for predicting no change", "least_change_taken_as_resolved": "0.45 eV"}}}, "warnings": ["Only those faces of Zr₂Se that have small cells were tried, so it may have one of lower energy.", "Nothing tests how far the two crystals would react in time, or whether this interface could be grown. Other faces, endings or oxygen contents can give very different values."], "caution": "Some of these results are doubtful; see the notes after them.", "substrate": {"formula": "La", "space_group": "Fm-3m", "lattice_lengths_A": [5.255, 5.255, 5.255], "face": "(110)", "cells_in_the_ending": 1, "outer_planes_before_relaxing": "La, La at 1.9 Å", "bare_work_function_eV": 2.91}, "film": {"formula": "Zr2Se", "space_group": "Pnnm", "lattice_lengths_A": [12.661, 15.819, 3.618], "face": "(100)", "cells_in_the_ending": 1, "outer_planes_before_relaxing": "Se, ZrSe at 0.8 Å, Zr at 1.3 Å, Zr at 1.7 Å (the cut goes through a plane of Se₂, and leaves it partly filled, with Se)", "on_the_relaxed_bare_face": "each element's outermost atom lies at a depth of 0.0 Å for Se and 0.9 Å for Zr", "note": "The lattice lengths are the unstrained crystal's, and the bare levels the strained film's.", "bare_work_function_eV": 3.9}, "fit": "1 cell of Zr₂Se(100) on 3 of La(110), with [001] along [1-10], in 58.6 Å² and 57 atoms; the film is strained by +2.7% and −0.3% in the plane and −0.9% along its normal", "values": {"work_of_separation_J_per_m2": 1.96, "shortest_distance_across_A": 2.81, "contact_potential_eV": 1.0}, "standard_errors": {}, "definitions": {"work_of_separation_J_per_m2": "The energy to part the interface into two relaxed slabs, with the film still strained.", "shortest_distance_across_A": "The shortest distance between an atom of the substrate and one of the film.", "contact_potential_eV": "The film's work function less the substrate's, on the bare faces that join."}, "search": ["the learned potential PET-MAD, with D3's dispersion, relaxed 32 placings, and has a work of separation of 2.11 J/m² for this one", "Zr₂Se ends, before relaxing and in one cell of its face, in Se, ZrSe at 0.8 Å, Zr at 1.3 Å, Zr at 1.7 Å (the cut goes through a plane of Se₂, and leaves it partly filled, with Se)"], "other_endings": [], "bonding": "shortest distance across 2.81 Å (Zr–La, the film's atom first); contacts within 1.17 times their covalent radii and 0.7 Å of both atoms' shortest: Zr–La 13.7 per nm² at 2.81–3.78 Å, Se–La 12.0 per nm² at 3.00–3.42 Å", "structure": {"cell_A": [[3.716, 0.0, 0.0], [0.0, 15.764, 0.0], [0.0, 0.0, 38.4]], "symbols": "La La La La La La La La La La La La La La La La La La La La La Se Zr Se Zr Zr Zr Se Zr Zr Zr Zr Se Zr Zr Zr Se Zr Se Se Zr Se Zr Zr Zr Se Zr Zr Zr Zr Se Zr Zr Zr Se Zr Se", "substrate_atoms": 21, "positions_from_the_learned_potential_A": [[3.71, 15.73, 7.22], [1.84, 2.61, 8.84], [0.0, 0.0, 10.7], [1.86, 2.63, 12.56], [2.71, 15.76, 14.09], [0.34, 2.23, 16.17], [0.06, 15.37, 17.73], [3.71, 5.22, 7.22], [1.84, 7.86, 8.84], [0.0, 5.26, 10.7], [1.86, 7.88, 12.56], [0.05, 5.58, 14.08], [1.75, 8.26, 16.88], [1.96, 5.2, 16.52], [3.71, 10.48, 7.22], [1.84, 13.12, 8.84], [0.0, 10.51, 10.7], [1.86, 13.14, 12.56], [3.7, 10.37, 14.38], [1.29, 12.96, 15.65], [3.17, 11.41, 18.28], [1.91, 12.15, 31.18], [0.05, 10.35, 30.3], [1.91, 0.01, 30.39], [0.05, 13.76, 29.86], [0.05, 6.66, 29.4], [1.9, 4.21, 29.06], [1.9, 8.74, 29.08], [0.05, 1.46, 28.97], [1.9, 11.65, 28.39], [1.91, 15.08, 27.64], [0.05, 9.35, 27.03], [1.91, 2.18, 27.09], [1.91, 6.7, 27.01], [0.05, 4.23, 26.59], [0.05, 12.96, 26.17], [1.9, 10.94, 25.74], [0.05, 0.77, 25.53], [0.05, 6.71, 24.97], [1.91, 14.58, 24.86], [1.91, 8.66, 24.3], [0.06, 3.08, 24.1], [1.9, 5.09, 23.64], [1.92, 12.13, 23.31], [0.06, 14.64, 22.83], [0.03, 10.07, 22.76], [1.93, 1.53, 22.76], [0.04, 7.24, 22.17], [0.06, 3.76, 21.42], [1.86, 9.49, 20.79], [0.08, 0.89, 20.76], [0.1, 12.2, 20.89], [1.95, 14.61, 20.33], [1.89, 5.95, 20.03], [3.7, 7.99, 19.36], [1.95, 2.35, 19.31], [0.09, 4.31, 18.7]], "relaxed_positions_A": [[3.71, 15.73, 7.22], [1.84, 2.61, 8.84], [0.0, 0.0, 10.7], [1.86, 2.63, 12.56], [3.66, 15.65, 14.15], [0.41, 2.16, 16.52], [0.15, 15.38, 18.19], [3.71, 5.22, 7.22], [1.84, 7.86, 8.84], [0.0, 5.26, 10.7], [1.86, 7.88, 12.56], [-0.05, 5.48, 14.31], [1.87, 8.37, 17.12], [2.01, 5.19, 16.89], [3.71, 10.48, 7.22], [1.84, 13.12, 8.84], [0.0, 10.51, 10.7], [1.86, 13.14, 12.56], [3.76, 10.49, 14.48], [1.96, 13.22, 16.17], [3.71, 11.17, 18.6], [1.97, 12.13, 31.55], [0.11, 10.33, 30.67], [1.97, -0.01, 30.76], [0.11, 13.74, 30.23], [0.11, 6.63, 29.76], [1.97, 4.19, 29.43], [1.97, 8.72, 29.44], [0.12, 1.44, 29.33], [1.97, 11.62, 28.75], [1.97, 15.06, 28.01], [0.11, 9.32, 27.4], [1.97, 2.15, 27.45], [1.97, 6.68, 27.38], [0.12, 4.21, 26.95], [0.11, 12.93, 26.54], [1.97, 10.92, 26.11], [0.12, 0.75, 25.9], [0.12, 6.68, 25.34], [1.97, 14.56, 25.23], [1.97, 8.63, 24.66], [0.12, 3.06, 24.47], [1.98, 5.06, 24.04], [1.97, 12.09, 23.66], [0.12, 14.57, 23.2], [0.11, 10.02, 23.12], [1.98, 1.45, 23.13], [0.11, 7.21, 22.53], [0.12, 3.68, 21.78], [1.96, 9.45, 21.12], [0.13, 0.82, 21.17], [0.12, 12.15, 21.23], [1.98, 14.56, 20.65], [1.97, 5.87, 20.41], [3.8, 7.93, 19.67], [2.0, 2.21, 19.65], [0.15, 4.21, 19.05]], "largest_force_eV_per_A": 0.074}, "notes_on_the_results": {"warnings": ["The joined cell has rearranged, moving an atom of La in La by 2.1 Å, and another search could end elsewhere.", "In the joined cell, through much of the slab of La, some distances between neighbours have changed by about 0.6 Å beyond any strain, so it may no longer have the structure that is named."]}, "run_times": ["structure search with the learned potential PET-MAD and D3 (57 atoms): 157 s on 16 vCPUs (AMD EPYC).", "r²SCAN+rVV10 relaxation of a slab in our DFT code, 2 runs (36 to 57 atoms): 66 to 605 s each on 16 vCPUs (Intel Xeon).", "r²SCAN+rVV10 single point of a slab in our DFT code, 2 runs (36 to 57 atoms): 56 to 173 s each on 16 vCPUs (Intel Xeon).", "r²SCAN+rVV10 relaxation of a slab in our DFT code (21 atoms): 528 s on 16 vCPUs (Intel Xeon).", "r²SCAN+rVV10 single point of a slab in our DFT code (21 atoms): 173 s on 16 vCPUs (Intel Xeon)."]}